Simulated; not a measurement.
{"formula": "CrTaSe5", "space_group": "P2_1/m", "property": "relaxed structure and formation energy", "method": {"name": "r²SCAN+rVV10", "program": "dft", "known_error": "On layered crystals in our tests, it missed measured formation enthalpies by 0.08 eV per atom and volumes by 1.9% on average. Its competing phases and elements may have used any of our builds. Put on one zero, their energies agreed within 0.13 meV per atom in nine of ten, but about one magnetic run in fifty ended in another state."}, "notes": ["A learned potential took the relaxation's first steps, and DFT finished it. No distortion of lower symmetry was looked for, except any that an order of spins or orbitals brings, so the crystal may be unstable against one.", "The values with spin–orbit coupling rest on a further run, with no atom moved and the spins started along c. All the others leave it out.", "The hull is built from a list of measured and predicted phases of these elements, in the same method. Most of those were relaxed by a learned potential and then loosely by DFT, which in a few left the potential's cell as it was.", "In our tests the cohesive energies of 22 transition metals missed by 0.4 eV per atom on average, and a compound carries its elements' errors in proportion.", "The states at the Fermi level are averaged over about 0.1 eV.", "A label such as Se1 counts that element's sites, in the structure's order.", "The formation energy is relative to antiferromagnetic bcc Cr, bcc Ta and trigonal Se.", "Our list of phases has no other structure of this formula, so none was compared.", "Without a U, r²SCAN+rVV10 can turn an insulating sulfide or selenide with moments into a metal, as r²SCAN did GaV₄S₈ in our tests, though most such metals had no gap in HSE06 either.", "r²SCAN+rVV10 can give a metal moments that are too large, or that the real one lacks, and can choose the wrong order."], "caution": "Some of these results are doubtful; see the notes after them.", "values": {"formation_energy_eV_per_atom": -0.739, "energy_above_hull_meV_per_atom": 0, "cohesive_energy_eV_per_atom": 4.4, "band_gap_eV": 0.0, "states_at_fermi_level_per_eV_per_atom": 0.19, "unenhanced_sommerfeld_coefficient_mJ_per_K2_per_mol_of_atoms": 0.44, "density_g_per_cm3": 6.91, "volume_Å3_per_atom": 21.57, "magnetic_order": "ferromagnetic", "kind_of_order_is_decided_in_this_method": false, "net_moment_μB_per_formula_unit": 2.84, "formation_energy_with_spin_orbit_eV_per_atom": -0.736, "band_gap_with_spin_orbit_eV": 0.0, "states_at_fermi_level_with_spin_orbit_per_eV_per_atom": 0.19, "dimensions_of_bonding": 2, "is_polar": false, "nearest_neighbours_Å": {"Se–Se": 2.4, "Cr–Se": 2.47, "Ta–Se": 2.63}, "neighbours": {"Cr": "6 Se at 2.47 to 2.54 Å [CrSe₆ octahedron, angles 82 to 97°]", "Ta": "8 Se at 2.63 to 2.76 Å", "Se1": "1 Cr at 2.54 Å and 3 Ta (2 at 2.63 and 1 at 2.76 Å)", "Se2": "3 Cr (1 at 2.47 and 2 at 2.51 Å)", "Se3 and Se4": "1 Se at 2.40 Å and 2 Ta at 2.64 to 2.66 Å", "Se5": "2 Cr at 2.53 Å and 1 Ta at 2.72 Å"}, "shortest_distances_of_other_pairs_Å": {"Cr–Cr": 3.54, "Ta–Ta": 3.54}, "lowest_mixture_of_other_formulas": [{"formula": "TaSe3", "space_group": "P2_1/m", "share_of_atoms": 0.571, "formation_energy_eV_per_atom": -0.762, "structure_is_from": "the Materials Project"}, {"formula": "Cr2Se3", "space_group": "R-3", "share_of_atoms": 0.357, "formation_energy_eV_per_atom": -0.834, "structure_is_from": "the Materials Project"}, {"formula": "Se", "share_of_atoms": 0.071}], "energy_above_that_mixture_meV_per_atom": -6}, "structure": {"cell": {"a": 9.144, "b": 3.545, "c": 10.444, "beta": 116.87}, "sites": [["Cr", "2e", 0.0747, 0.25, 0.3951], ["Ta", "2e", 0.7639, 0.25, 0.8618], ["Se", "2e", 0.0212, 0.25, 0.1346], ["Se", "2e", 0.1384, 0.25, 0.652], ["Se", "2e", 0.3317, 0.25, 0.0012], ["Se", "2e", 0.4744, 0.25, 0.2584], ["Se", "2e", 0.7193, 0.25, 0.5861]], "relaxed_in": "r²SCAN+rVV10", "before_relaxation": {"source": "a calculated one, made by putting other elements into a structure from the Materials Project or the Crystallography Open Database and relaxing it with the learned potential PET-OMat", "space_group": "P2_1/m", "cell": {"a": 9.389, "b": 3.565, "c": 10.512, "beta": 116.27}, "sites": [["Cr", "2e", 0.0644, 0.25, 0.3967], ["Ta", "2e", 0.7716, 0.25, 0.8606], ["Se", "2e", 0.0165, 0.25, 0.1339], ["Se", "2e", 0.1412, 0.25, 0.6534], ["Se", "2e", 0.3293, 0.25, 0.0063], ["Se", "2e", 0.4631, 0.25, 0.2614], ["Se", "2e", 0.7355, 0.25, 0.5894]]}}, "notes_on_the_results": {"notes": ["Through its 6 Se, Cr shares edges with 4 Cr and 2 Ta, and a corner with 1 Ta. Through its 8 Se, Ta shares faces with 2 Ta, edges with 2 Cr and 2 Ta, and a corner with 1 Cr.", "The strongest bonds, judged by their lengths, form layers, and the shortest contact between those is Se–Se at 3.13 Å.", "The magnetic order is undecided, since the lowest states are too close to rank with confidence.", "It has no gap, as the valence and conduction bands overlap, by at least 0.47 eV.", "With spin–orbit coupling it has no gap, as the valence and conduction bands, of both spins together, overlap by at least 0.32 eV. Without it there is none, as they overlap by at least 0.42 eV. The two overlaps come from different k-points, so a change in them needn't all be the coupling's."]}, "run_times": {"relaxation_and_ground_state": ["The learned potential PET-OMat, first guess at the structure, which DFT may not use (14 atoms): 9 s on 4 vCPUs (Intel Xeon).", "r²SCAN+rVV10 single point (14 atoms, 40 k-points, spin-polarised): 27 s on 4 vCPUs (Intel Xeon Platinum 8375C).", "r²SCAN+rVV10 relaxation, 3 runs (spin-polarised): from 73 s (14 atoms, 140 k-points, 11 steps) to 2.1 min (28 atoms, 72 k-points, 8 steps) on 16 vCPUs, summing to 4.5 min.", "r²SCAN+rVV10 single point, 7 runs (14 atoms, light settings): from 37 s to 1.9 min (both of those: 120 k-points, spin-polarised) on 4 vCPUs (Intel Xeon), summing to 6.8 min.", "r²SCAN+rVV10 single point, 4 runs (28 atoms, spin-polarised, light settings): from 4 s (60 k-points) to 4 s (64 k-points) on one H100 GPU, summing to 15 s.", "r²SCAN+rVV10 single point, 4 runs (spin-polarised, light settings): from 22 s (28 atoms, 60 k-points) to 96 s (56 atoms, 32 k-points) on 16 vCPUs (AMD EPYC), summing to 2.7 min.", "r²SCAN+rVV10 relaxation, 3 runs (spin-polarised): from 52 s (14 atoms, 384 k-points, 4 steps) to 2.6 min (28 atoms, 192 k-points, 5 steps) on 16 vCPUs (AMD EPYC), summing to 5.0 min.", "r²SCAN+rVV10 single point with band energies, 2 runs (14 atoms, 384 k-points, spin-polarised): 1.9 min (bands at 232 k-points) and 2.5 min (bands at 47 k-points) on 16 vCPUs (Intel Xeon).", "r²SCAN+rVV10 single point with band energies (14 atoms, 384 k-points, bands at 37 k-points, spin-polarised): 4 s on one H100 GPU.", "r²SCAN+rVV10 single point with density of states (14 atoms, 70 k-points, 560-point k-mesh for the density of states, spin-polarised): 4 s on one H100 GPU.", "r²SCAN+rVV10+SOC single point with density of states (14 atoms, 70 k-points, 560-point k-mesh for the density of states): 7 s on one H100 GPU.", "r²SCAN+rVV10+SOC single point with band energies (14 atoms, 70 k-points, bands at 20 k-points): 98 s on 4 vCPUs (Intel Xeon 6975P-C).", "Together these used 5.1 vCPU-hours and 31 s of an H100."]}}